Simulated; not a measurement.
{"formula": "V4O9", "space_group": "Pnma", "property": "magnetic moments under pressure", "method": {"name": "r²SCAN+U (U = 1 eV on V), from cells of slightly less and more volume with the shape and atoms relaxed, at 0 K", "program": "dft", "known_error": "In our tests of r²SCAN on three strongly magnetic metals, the net moment's fall with pressure was within 12% of the measured one in two of them, but three times too small in YFe₂, and in 29 crystals whose d ln m/d ln V was 1 or more, another meta-GGA found no magnetic order in half, and typically differed by a factor of two in the rest."}, "notes": ["The remaining notes are on the crystal's structure and ground state.", "r²SCAN+U can choose the wrong magnetic order, or give one to a crystal that really has none.", "A U can give moments to a compound with one d electron that really has none, as it does the metal SrVO₃, and VO₂, whose ions really pair."], "caution": "The crystal's structure or ground state is in some doubt; see the notes after the results.", "structure": {"cell": {"a": 17.733, "b": 3.624, "c": 9.4}, "sites": [["V", "4c", 0.0068, 0.25, 0.2292], ["V", "4c", 0.1838, 0.25, 0.0447], ["V", "4c", 0.3335, 0.25, 0.2952], ["V", "4c", 0.4194, 0.25, 0.96], ["O", "4c", 0.051, 0.25, 0.4501], ["O", "4c", 0.1073, 0.25, 0.1423], ["O", "4c", 0.1557, 0.25, 0.8427], ["O", "4c", 0.2609, 0.25, 0.1852], ["O", "4c", 0.2978, 0.25, 0.4875], ["O", "4c", 0.3337, 0.25, 0.9147], ["O", "4c", 0.4116, 0.25, 0.1565], ["O", "4c", 0.4541, 0.25, 0.4089], ["O", "4c", 0.476, 0.25, 0.7762]], "relaxed_in": "r²SCAN+U (U = 1 eV on V)", "starting_structure": "a measured one from the Crystallography Open Database"}, "values": {"log_moment_slope_with_log_volume": 0.18, "hydrostatic_bulk_modulus_GPa": 110}, "ground_state": {"method": "r²SCAN+U", "program": "dft", "energy_above_hull_meV_per_atom": 9, "magnetic_order": "ferromagnetic", "kind_of_order_is_decided_in_this_method": false}, "notes_on_the_results": {"notes": ["With 2% less and more volume (steps of 0.02 in ln V), and the shape and atoms relaxed, in the same magnetic order, the pressure changes by +2.32 and −2.08 GPa, which is a bulk modulus of 110 GPa. Each 1% of volume changes a by 0.58%, b by 0.12% and c by 0.30%.", "The integral of the spin density's size, which is 0.24 μB per atom, changes by −0.38% when squeezed and by +0.33% when stretched, so d ln m/d ln V is 0.18. The net moment doesn't change.", "The remaining notes are on the crystal's structure and ground state.", "Started from a learned potential's guess instead, DFT relaxes the crystal into another form, with space group Pnma and 11.75 Å³ per atom, which is 3 meV per atom lower.", "The magnetic order is undecided, since the lowest states are too close to rank with confidence.", "The crystal comes out as a metal with its U, which suits insulators: a U favours moments, and an order of charges or orbitals that would open a gap can be missed."]}, "run_times": {"this_property": ["r²SCAN+U relaxation in a fixed cell, 6 runs (52 atoms, 144 k-points, spin-polarised): from 3.5 min (4 steps) to 7.2 min (7 steps) on 16 vCPUs (AMD EPYC), summing to 34 min."]}}